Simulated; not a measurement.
{"formula": "Cs3YAc2S6", "space_group": "C2/m", "property": "spin–orbit splittings at the band edges", "method": {"name": "r²SCAN with spin–orbit coupling", "program": "dft", "known_error": "In our tests on 11 semiconductors with no atom heavier than tellurium, r²SCAN's split-off energies were typically 5% under the measured ones (in Carrier and Wei, arXiv:cond-mat/0403409), while its gaps are usually too narrow, and its spin splittings have had only one test against measurement (Sakano et al., arXiv:1205.3005)."}, "notes": ["The bands, and so the gap, were made self-consistent with spin–orbit coupling, with no atom moved.", "The crystal has an inversion, which with time reversal keeps every level twofold, so no band's spins are split.", "Coordinates of k are in the reciprocal axes of the conventional cell.", "The remaining notes are on the crystal's structure and ground state.", "The gap in r²SCAN+rVV10 is typically 20 to 30% too narrow, by our tests."], "structure": {"cell": {"a": 7.489, "b": 12.966, "c": 8.43, "beta": 107.23}, "sites": [["Cs", "2a", 0, 0, 0], ["Cs", "4g", 0, 0.3312, 0], ["Y", "2d", 0, 0.5, 0.5], ["Ac", "4h", 0, 0.1665, 0.5], ["S", "4i", 0.2502, 0, 0.6912], ["S", "8j", 0.2201, 0.3432, 0.6899]], "relaxed_in": "r²SCAN+rVV10", "starting_structure": "a calculated one from the Alexandria database"}, "values": {"r²SCAN_gap_without_the_coupling_eV": 2.87, "r²SCAN_gap_with_the_coupling_eV": 2.81, "valence_top_at": "Γ", "conduction_bottom_at": "zone-boundary point k = (0, 1, 0)", "valence_spin_splitting_meV": 0, "valence_spin_splitting_coefficient_α_eV_Å": 0, "conduction_spin_splitting_meV": 0, "conduction_spin_splitting_coefficient_α_eV_Å": 0}, "ground_state": {"method": "r²SCAN+rVV10", "program": "dft", "energy_above_hull_meV_per_atom": 16, "magnetic_order": "none"}, "notes_on_the_results": {"notes": ["Without the coupling, neither edge is a threefold level that lies clear of the other bands, so no split-off energy is given."]}, "run_times": {"this_property": ["r²SCAN single point, 2 runs (12 atoms): 14 s (3×3×3 k-mesh) and 52 s (100 k-points) on 4 vCPUs (Intel Xeon).", "r²SCAN single point with band energies, 3 runs (12 atoms, 3×3×3 k-mesh): from 14 s (bands at 51 k-points) to 18 s (bands at 53 k-points) on 16 vCPUs (Intel Xeon), summing to 48 s.", "r²SCAN+SOC single point with band energies (12 atoms, 3×3×3 k-mesh, with a search for the band edges over many further k-points): 15 min on 16 vCPUs (Intel Xeon).", "Together these used 4.3 vCPU-hours."]}}